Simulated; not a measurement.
{"formula": "TlAgBe2F6", "space_group": "C2/c", "property": "spin–orbit splittings at the band edges", "method": {"name": "r²SCAN with spin–orbit coupling", "program": "dft", "known_error": "In our tests on 11 semiconductors with no atom heavier than tellurium, r²SCAN's split-off energies were typically 5% under the measured ones (in Carrier and Wei, arXiv:cond-mat/0403409), while its gaps are usually too narrow, and its spin splittings have had only one test against measurement (Sakano et al., arXiv:1205.3005)."}, "notes": ["The bands, and so the gap, were made self-consistent with spin–orbit coupling, with no atom moved.", "The crystal has an inversion, which with time reversal keeps every level twofold, so no band's spins are split.", "Coordinates of k are in the reciprocal axes of the conventional cell.", "The remaining notes are on the crystal's structure and ground state.", "r²SCAN puts Cu's and Ag's filled d levels too high, so such a compound's gap is typically 1 to 2 eV too narrow, and can close.", "With spin–orbit coupling a gap in r²SCAN is usually too narrow, so it needn't be nearer the real one than the gap without."], "values": {"r²SCAN_gap_without_the_coupling_eV": 4.07, "r²SCAN_gap_with_the_coupling_eV": 3.93, "valence_top_at": "zone-boundary point k = (0, 1, 0)", "conduction_bottom_at": "near k = (0.5, 0, −0.01)", "valence_spin_splitting_meV": 0, "valence_spin_splitting_coefficient_α_eV_Å": 0, "conduction_spin_splitting_meV": 0, "conduction_spin_splitting_coefficient_α_eV_Å": 0}, "structure": {"cell": {"a": 10.432, "b": 11.461, "c": 4.733, "beta": 93.05}, "sites": [["Tl", "4e", 0, 0.1206, 0.25], ["Ag", "4e", 0, 0.6898, 0.25], ["Be", "8f", 0.2137, 0.4262, 0.2456], ["F", "8f", 0.1282, 0.3258, 0.1457], ["F", "8f", 0.1438, 0.0993, 0.7619], ["F", "8f", 0.1791, 0.4609, 0.5586]], "relaxed_in": "r²SCAN", "starting_structure": "a calculated one from the Alexandria database"}, "ground_state": {"method": "r²SCAN", "program": "dft", "energy_above_hull_meV_per_atom": 24, "magnetic_order": "none"}, "notes_on_the_results": {"notes": ["Without the coupling, neither edge is a threefold level that lies clear of the other bands, so no split-off energy is given."]}, "run_times": {"this_property": ["r²SCAN+SOC single point with band energies (20 atoms, 30 k-points, with a search for the band edges over many further k-points): 34 s on 16 vCPUs (Intel Xeon)."]}}